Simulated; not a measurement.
{"formula": "ZrPdZn11", "space_group": "C2/m", "property": "optical response and colour of a metal", "method": {"name": "r²SCAN", "program": "dft", "known_error": "In our tests on 21 metals, its reflectance near 633 nm missed the measured one by 4 percentage points in the median, but by 19 to 28 in copper, TiN and AuAl₂, and in an earlier test by 38 in VN."}, "notes": ["The spectrum is that of independent particles, without local fields or spin–orbit coupling. The free electrons' damping isn't calculated, but taken as 0.1 eV. The transitions between bands are smeared by 0.1 eV, and their lifetimes, which would smooth peaks and dips, are left out.", "A reflectance is a flat surface's at normal incidence, and the colour is that of its mirror reflection in daylight. They and ε are means over polarisations. The film is free-standing and has that mean ε, and the sunlight is AM1.5G. The sphere is far smaller than the wavelength, and a value for a range is a mean over photon energy. The dip is the lowest clear local minimum from 390 to 750 nm, and its place is only rough.", "The lowest plasmon is taken as the first energy at which ε₁ rises through zero with an ε₂ under 2, or under 5 if that zero is sharp. The strongest peak of energy loss can lie far higher. Over 8 eV ε₁ often grazes zero, so the plasmon can be many eV wide, and another zero could have counted. Its energy hasn't been tested against measurement."], "structure": {"cell": {"a": 5.072, "b": 12.254, "c": 6.648, "beta": 112.22}, "sites": [["Zr", "2a", 0, 0, 0], ["Pd", "2c", 0, 0, 0.5], ["Zn", "2d", 0, 0.5, 0.5], ["Zn", "4e", 0.25, 0.25, 0], ["Zn", "8j", 0.1017, 0.3938, 0.2106], ["Zn", "8j", 0.1683, 0.175, 0.3506]], "relaxed_in": "r²SCAN", "starting_structure": "a calculated one from the Alexandria database"}, "values": {"unscreened_plasma_energy_of_free_electrons_eV": 5.03, "least_unscreened_plasma_energy_over_polarisations_eV": 4.4, "polarisation_of_plasmon_and_onset": "in the direction in which the crystal conducts best", "lowest_plasmon_eV": 12.99, "interband_onset_eV": null, "reflectance_percent": {"450 nm": 52, "550 nm": 55, "633 nm": 58, "650 nm": 59}, "permittivity_at_633_nm": {"ε1": -3.0, "ε2": 20}, "dip_in_reflectance": {"wavelength_nm": 480, "reflectance_percent": 50}, "interband_ε2": {"0.5 eV": 74, "0.75 eV": 65, "1 eV": 43, "1.25 eV": 31, "1.5 eV": 23, "2 eV": 20, "3 eV": 23, "5 eV": 6.1}, "plasmonic_quality_−ε1/ε2_at_633_nm": 0.15, "colour_CIELAB": {"L*": 79, "a*": 3, "b*": 3, "C*": 4}, "sunlight_absorbed_by_an_opaque_piece_percent": 36, "daylight_through_a_10_nm_film_percent": 23, "width_of_hyperbolic_range_eV": 0.0, "absorption_of_a_small_sphere_in_water_um2_per_um3": {"400 to 700 nm": 13, "700 to 1350 nm": 4.5}, "mean_interband_ε2_from_800_to_2500_nm": 46}, "ground_state": {"method": "r²SCAN", "program": "dft", "energy_above_hull_meV_per_atom": 21, "magnetic_order": "none"}, "notes_on_the_results": {"notes": ["The free electrons' plasma energy is 5.03 eV (6.0 at 8° from a, 4.6 nearly perpendicular to the ab plane and 4.4 along b). The plasmon is given for light polarised in the direction in which the crystal conducts best. That polarisation's ε₁ first rises through zero at 2.51 eV, but with an ε₂ of 14 that is too damped to count as a plasmon. The lowest zero that is sharp, or has little loss, is the plasmon at 12.99 eV.", "Up to 8 eV, the mean ε₂ of the transitions between bands has a local peak of 23 at 3.0 eV. For light polarised in the direction in which the crystal conducts best, the ε₂ of the transitions between bands is already over 1 at 0.3 eV, the lowest energy that is looked at, so no onset is given. A clear window, in which it stays under 1 just above the plasmon, is looked for only where the plasmon lies under 5 eV.", "At 633 nm, by axis, ε is −9.1 + 17i at 9° from a, −1.4 + 21i nearly perpendicular to the ab plane and 1.4 + 23i along b. Depending on the polarisation, the reflectance runs from 55 to 63%, a contrast of 8 points.", "The absorption of a small sphere of it in water has no strong, clear peak between 0.5 and 5 eV, but rises to 64 μm² per μm³ by 5 eV. The sphere's plasmon needs ε₁ near −3.5 and a small ε₂.", "From 1.73 eV to 2.22 eV, ε₁ is negative for one polarisation and positive for another, and that is the widest of several such stretches. But to count as hyperbolic it has to be larger in size than ε₂ in both, and no such range is 0.05 eV wide. Within that stretch it comes nearest at 1.92 eV, where ε is −9.5 + 18i at 9° from a and 1.4 + 23i along b."]}, "run_times": {"this_property": ["r²SCAN single point with independent-particle optics (13 atoms, 375 k-points, 153 bands, k·p interpolation between the k-points): 92 s on 16 vCPUs (AMD EPYC)."]}}